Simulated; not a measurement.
{"formula": "Ni2P5O16", "space_group": "P2/c", "property": "magnetic ground state among collinear orders", "method": {"name": "r²SCAN+U (U = 2.4 eV on Ni)", "program": "dft", "known_error": "On oxides and halides with a U in our tests, it told rightly whether a magnet has a net moment or is an antiferromagnet in 158 of 184, missed measured ordered moments by 0.3 μB on average, and gave an order to 10 of 11 that really have none. Its competing phases and elements may have used any of our builds. Put on one zero, their energies agreed within 0.13 meV per atom in nine of ten, but about one magnetic run in fifty ended in another state."}, "notes": ["The moments are spins alone, and a site's is that within a sphere whose radius is about 0.4 of its atom's shortest bond.", "A label such as O1 counts that element's sites, in the structure's order.", "The polarisation is averaged over about 0.1 eV."], "caution": "Some of these results are doubtful; see the notes after them.", "structure": {"cell": {"a": 4.852, "b": 6.63, "c": 18.31, "beta": 90.49}, "sites": [["Ni", "4g", 0.2456, 0.1687, 0.4063], ["P", "2e", 0, 0.2424, 0.25], ["P", "4g", 0.2379, 0.1307, 0.5764], ["P", "4g", 0.2717, 0.4431, 0.1278], ["O", "4g", 0.065, 0.0699, 0.9303], ["O", "4g", 0.0819, 0.3367, 0.0762], ["O", "4g", 0.1511, 0.1186, 0.3055], ["O", "4g", 0.2056, 0.3929, 0.2111], ["O", "4g", 0.2251, 0.3234, 0.6304], ["O", "4g", 0.3597, 0.2057, 0.5054], ["O", "4g", 0.4154, 0.019, 0.1172], ["O", "4g", 0.422, 0.4132, 0.383]], "relaxed_in": "r²SCAN+U (U = 2.4 eV on Ni)", "starting_structure": "a calculated one from the Alexandria database"}, "values": {"magnetic_order": "ferromagnetic", "kind_of_order_is_decided_in_this_method": false, "net_moment_μB_per_formula_unit": 1.0, "magnetisation_T": 0.04, "site_moments_μB": {"Ni": 0.96, "O1": -0.11, "O3": -0.03, "O6": -0.09, "O7": -0.07, "O8": -0.06}, "spin_polarisation_at_fermi_level_percent": 100, "whole_band_gap_of_the_insulating_spin_eV": 2.88, "list_of_orders": [{"order": "parallel spins", "energy_meV_per_magnetic_atom": 0}, {"order": "spins opposed in none of the Ni–Ni pairs at 4.76 Å, all at 6.08 Å, none at 6.18 Å and all at 6.63 Å", "energy_meV_per_magnetic_atom": 1.6}, {"order": "spins opposed in half of the Ni–Ni pairs at 4.76 Å, half at 6.08 Å, none at 6.18 Å and all at 6.63 Å", "energy_meV_per_magnetic_atom": 5.0}, {"order": "spins opposed in half of the Ni–Ni pairs at 4.76 Å, half at 6.08 Å, none at 6.18 Å and none at 6.63 Å", "energy_meV_per_magnetic_atom": 5.2}, {"order": "spins opposed in all of the Ni–Ni pairs at 4.76 Å, all at 6.08 Å, none at 6.18 Å and none at 6.63 Å", "energy_meV_per_magnetic_atom": 29}]}, "ground_state": {"method": "r²SCAN+U", "program": "dft", "energy_above_hull_meV_per_atom": 112}, "notes_on_the_results": {"notes": ["By their coarse meshes of k-points, the list's energies can be several meV off.", "The magnetic order is undecided, since the lowest states are too close to rank with confidence. One of them has opposed spins and no net moment, and the values are for another.", "This is the lowest state found from 19 collinear starts. The list's distances and energies, per Ni, are from rougher runs with fewer k-points, on the structure relaxed from parallel spins. With the full k-points, and relaxed only where that promised a gain, the best other state lies 1.6 meV per Ni higher. The list leaves out further states, from +11.6 up.", "The electrons with a U may settle in several states, and this is the lowest that a search found in this cell. A run that starts from free atoms' orbitals, with high parallel spins, ends instead in another metallic state. That lies 11 meV per atom above the lowest state that a search of the orbitals finds, with both on a starting guess that a learned potential had relaxed and DFT hadn't.", "The ground state's Fermi level lies about 1.0 eV below a gap of about 1.4 eV, with 6 holes between them for every 46 atoms. It is a half-metal, with its gap in the minority spin.", "The crystal comes out as a metal with its U, which suits insulators: a U favours moments, and an order of charges or orbitals that would open a gap can be missed."]}}